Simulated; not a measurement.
{"formula": "Ca2CuSi3", "space_group": "Fmmm", "property": "relaxed structure and formation energy", "method": {"name": "r²SCAN", "program": "dft", "known_error": "On alloys and other crystals with few anions or none in our tests, it missed measured formation enthalpies by 0.05 eV per atom and volumes by 1.5% on average. Its competing phases and elements may have used one too. Put on one zero, their energies agreed within 0.13 meV per atom in nine of ten, but about one magnetic run in fifty ended in another state."}, "notes": ["A learned potential took the relaxation's first steps, and DFT finished it. No distortion of lower symmetry was looked for, except any that an order of spins or orbitals brings, so the crystal may be unstable against one.", "The hull is built from a list of measured and predicted phases of these elements, in the same method. Most of those were relaxed by a learned potential and then loosely by DFT, which in a few left the potential's cell as it was.", "In our tests the cohesive energies of 22 transition metals missed by 0.4 eV per atom on average, and a compound carries its elements' errors in proportion.", "The states at the Fermi level are averaged over about 0.1 eV.", "A label such as Ca1 counts that element's sites, in the structure's order.", "The formation energy is relative to fcc Ca, fcc Cu and diamond Si.", "Our list of phases has no other structure of this formula, so none was compared."], "values": {"formation_energy_eV_per_atom": -0.568, "energy_above_hull_meV_per_atom": 0, "cohesive_energy_eV_per_atom": 4.25, "band_gap_eV": 0.0, "states_at_fermi_level_per_eV_per_atom": 0.13, "unenhanced_sommerfeld_coefficient_mJ_per_K2_per_mol_of_atoms": 0.31, "density_g_per_cm3": 3.12, "volume_Å3_per_atom": 20.2, "magnetic_order": "none", "dimensions_of_bonding": 3, "is_polar": false, "nearest_neighbours_Å": {"Cu–Si": 2.29, "Ca–Si": 3.17}, "neighbours": {"Ca1": "8 Si at 3.17 Å and 4 Cu at 3.18 Å", "Ca2": "10 Si (6 at 3.17 and 4 at 3.19 Å) and 2 Cu at 3.20 Å", "Cu": "3 Si at 2.29 Å and 6 Ca (4 at 3.18 and 2 at 3.20 Å)", "Si1": "1 Cu at 2.29 Å, 2 Si at 2.35 Å and 6 Ca at 3.17 Å", "Si2": "1 Cu at 2.29 Å, 2 Si at 2.34 and 2.35 Å and 6 Ca (4 at 3.17 and 2 at 3.19 Å)"}, "lowest_mixture_of_other_formulas": [{"formula": "Ca3Si4", "space_group": "P6_3/m", "share_of_atoms": 0.583, "formation_energy_eV_per_atom": -0.534, "structure_is_from": "the Materials Project"}, {"formula": "CaCu2Si2", "space_group": "I4/mmm", "share_of_atoms": 0.417, "formation_energy_eV_per_atom": -0.432, "structure_is_from": "the Materials Project"}], "energy_above_that_mixture_meV_per_atom": -77}, "structure": {"cell": {"a": 8.027, "b": 8.687, "c": 13.907}, "sites": [["Ca", "8f", 0.25, 0.25, 0.25], ["Ca", "8h", 0, 0.2458, 0], ["Cu", "8i", 0, 0, 0.3332], ["Si", "8i", 0, 0, 0.1683], ["Si", "16n", 0.2461, 0, 0.4159]], "relaxed_in": "r²SCAN", "before_relaxation": {"source": "a calculated one, made by putting other elements into a structure from the Materials Project or the Crystallography Open Database and relaxing it with the learned potential PET-OMat", "space_group": "Fmmm", "cell": {"a": 8.057, "b": 8.712, "c": 13.957}, "sites": [["Ca", "8f", 0.25, 0.25, 0.25], ["Ca", "8h", 0, 0.2445, 0], ["Cu", "8i", 0, 0, 0.3332], ["Si", "8i", 0, 0, 0.1681], ["Si", "16n", 0.2462, 0, 0.4159]]}}, "notes_on_the_results": {"notes": ["The relaxed crystal is itself among the listed phases, one built by analogy with a form of Ca₂AgSi₃.", "No moments survive from a start with parallel spins.", "Its electrons could fill whole bands, but these overlap the next by at least 1.27 eV."]}, "run_times": {"relaxation_and_ground_state": ["The learned potential PET-MAD, first guess at the structure, which DFT may not use (12 atoms): 9 s on 4 vCPUs (AMD EPYC).", "r²SCAN single point, 4 runs (12 atoms): from 11 s (144 k-points, light settings) to 36 s (360 k-points) on 4 vCPUs (AMD EPYC), summing to 86 s.", "r²SCAN relaxation (12 atoms, 189 k-points, 4 steps): 14 s on 16 vCPUs (AMD EPYC).", "r²SCAN single point with band energies (12 atoms, 192 k-points, bands at 193 k-points): 26 s on 16 vCPUs (AMD EPYC).", "Together these used 17 vCPU-minutes."]}}